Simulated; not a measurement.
{"formula": "CsCrF4", "space_group": "P-62m", "property": "phonon spectrum", "method": {"name": "harmonic phonons by finite displacements in r²SCAN+U", "program": "Our DFT code for the forces and phonopy 4.13 for the interpolation, with our own scripts for the force constants and sums", "known_error": "In our tests of r²SCAN, 11 of 136 crystals with a measured structure had an imaginary mode, and in 7 crystals whose lowest mode was at 20i to 73i cm⁻¹, VASP's lay within 9 cm⁻¹ of it."}, "notes": ["The force constants are from frozen waves at 6 distinct wavevectors, on a superlattice that is at least 7 Å across.", "Its magnetic state has less symmetry than its space group, as has any distortion that comes with it, which can split modes, and where it makes two kinds of one named point, the softer is listed.", "The LO–TO splitting is from Born charges and ε∞ found by perturbation theory in our DFT code with PBEsol+U, on the crystal as relaxed in PBEsol+U, with a U of 2.8 eV on Cr, so the longitudinal modes and the highest frequency are less sure than the rest.", "The optical frequencies at Γ are without the shift of the longitudinal modes.", "The zone's boundary is listed only where a wave doubles the cell.", "The dispersion's lines are in the reciprocal axes of the conventional cell, and run from Γ up to the wave that doubles the primitive cell. A point with * is interpolated, which is least sure for the lowest branches, and can make a real mode imaginary. At ζ = 0 the longitudinal modes have their shift for that direction. On a superlattice under 10 Å across, a low mode with * can be off by half or more, as one was in our test of HfVGe. The moments make some equivalent directions unlike. Each line is only one of those, and its indices don't say which.", "A negative frequency is an imaginary one.", "The remaining notes are on the crystal's structure and ground state.", "In our tests on five chlorides and bromides, the gap in r²SCAN with a U was up to 1.5 eV too narrow. We have tested no fluoride, whose gap may be several eV too narrow.", "r²SCAN+U can choose the wrong magnetic order, or give one to a crystal that really has none."], "caution": "Some of these results are doubtful; see the notes after them.", "structure": {"cell": {"a": 9.609, "c": 3.881}, "sites": [["Cs", "3f", 0.4272, 0, 0], ["Cr", "3g", 0.7746, 0, 0.5], ["F", "3f", 0.7785, 0, 0], ["F", "3g", 0.1676, 0, 0.5], ["F", "6k", 0.1613, 0.7219, 0.5]], "relaxed_in": "r²SCAN+U (U = 1 eV on Cr)", "starting_structure": "a measured one from the Crystallography Open Database"}, "values": {"has_imaginary_modes": true, "most_imaginary_frequency_cm-1": -22, "most_imaginary_at": "L", "highest_frequency_cm-1": 642, "optical_frequencies_at_gamma_cm-1": [45, 46, 47, 47, 56, 65, 69, 72, 87, 87, 88, 88, 124, 125, 154, 154, 173, 177, 177, 177, 182, 182, 193, 196, 216, 216, 217, 232, 232, 257, 259, 271, 276, 283, 283, 299, 328, 348, 352, 505, 505, 505, 506, 552, 552, 560, 563, 571, 600, 602, 618], "highest_longitudinal_frequency_at_gamma_cm-1": 642, "frequencies_at_zone_boundary_cm-1": {"L": [-22, -12, 28, 31, 34, 40, 63, 65, 66, 85, 85, 89, 102, 105, 105, 110, 116, 121, 136, 139, 182, 184, 195, 199, 202, 209, 237, 238, 241, 243, 260, 260, 261, 262, 266, 281, 314, 333, 338, 404, 407, 422, 501, 506, 508, 542, 549, 552, 559, 564, 571, 625, 627, 627], "A": [17, 17, 28, 29, 30, 42, 63, 63, 67, 86, 86, 94, 101, 103, 103, 104, 116, 116, 138, 140, 183, 183, 199, 202, 204, 209, 235, 235, 238, 240, 260, 261, 264, 266, 266, 281, 316, 332, 337, 403, 403, 427, 503, 507, 507, 549, 550, 551, 560, 560, 565, 625, 626, 628], "M": [28, 32, 36, 41, 42, 46, 54, 62, 64, 69, 76, 80, 86, 88, 90, 126, 128, 149, 156, 175, 177, 178, 179, 180, 181, 193, 196, 213, 216, 227, 229, 232, 256, 258, 270, 276, 286, 286, 300, 335, 348, 353, 503, 505, 505, 506, 554, 555, 557, 573, 583, 611, 619, 642]}, "dispersion_cm-1": {"(ζ, 0, 0)": {"ζ = 0": [0, 0, 0, 46, 47, 47, 48, 56, 65, 69, 72, 87, 87, 88, 110, 125, 125, 154, 155, 173, 177, 177, 177, 182, 182, 193, 196, 216, 217, 217, 232, 232, 257, 259, 271, 276, 283, 292, 299, 328, 350, 352, 505, 505, 505, 506, 552, 560, 563, 571, 587, 602, 618, 639], "ζ = 1/4*": [19, 20, 31, 40, 46, 46, 54, 55, 65, 67, 70, 87, 88, 89, 100, 125, 127, 151, 156, 174, 177, 177, 178, 181, 181, 193, 196, 214, 217, 222, 231, 233, 257, 258, 270, 276, 284, 290, 300, 332, 348, 353, 505, 505, 505, 506, 552, 558, 559, 573, 585, 608, 618, 640], "ζ = 1/2": [28, 32, 36, 41, 42, 46, 55, 62, 64, 69, 76, 80, 86, 88, 90, 127, 127, 149, 156, 175, 177, 178, 179, 180, 181, 193, 196, 213, 217, 227, 228, 233, 256, 258, 270, 276, 286, 287, 300, 336, 346, 354, 503, 505, 505, 506, 553, 555, 557, 575, 583, 612, 619, 640]}, "(ζ, ζ, 0)": {"ζ = 0": [0, 0, 0, 46, 47, 47, 48, 56, 65, 69, 72, 87, 87, 88, 110, 125, 125, 154, 155, 173, 177, 177, 177, 182, 182, 193, 196, 216, 217, 218, 232, 233, 257, 259, 271, 276, 283, 292, 299, 328, 349, 353, 505, 505, 505, 506, 552, 560, 563, 571, 587, 602, 618, 640], "ζ = 1/3*": [26, 36, 42, 42, 43, 44, 56, 57, 62, 71, 79, 79, 84, 90, 90, 126, 127, 151, 152, 175, 177, 178, 179, 180, 181, 193, 196, 214, 215, 229, 230, 232, 256, 258, 270, 276, 286, 286, 299, 337, 348, 352, 503, 505, 505, 506, 553, 555, 555, 579, 580, 617, 627, 629], "ζ = 1/2": [28, 32, 36, 41, 42, 46, 54, 62, 64, 69, 76, 80, 86, 88, 90, 126, 128, 149, 156, 175, 177, 178, 179, 180, 181, 193, 196, 213, 216, 227, 229, 232, 256, 258, 270, 276, 286, 286, 300, 335, 348, 353, 503, 505, 505, 506, 554, 555, 557, 573, 583, 611, 619, 642]}, "(0, 0, ζ)": {"ζ = 0": [0, 0, 0, 45, 46, 47, 47, 56, 65, 69, 87, 87, 88, 88, 88, 124, 125, 154, 154, 173, 177, 177, 177, 182, 184, 193, 196, 216, 216, 217, 232, 232, 257, 259, 271, 283, 283, 299, 303, 328, 348, 352, 505, 505, 505, 552, 552, 560, 563, 571, 600, 602, 604, 618], "ζ = 1/4*": [30, 30, 49, 57, 57, 63, 66, 66, 76, 78, 80, 80, 100, 100, 108, 135, 136, 141, 145, 146, 170, 177, 177, 193, 195, 208, 211, 224, 225, 237, 249, 249, 261, 273, 274, 294, 320, 326, 327, 340, 345, 356, 503, 507, 508, 551, 552, 563, 564, 568, 572, 612, 614, 633], "ζ = 1/2": [17, 17, 28, 29, 30, 42, 63, 63, 67, 86, 86, 94, 101, 103, 103, 104, 116, 116, 138, 140, 183, 183, 199, 202, 204, 209, 235, 235, 238, 240, 260, 261, 264, 266, 266, 281, 316, 332, 337, 403, 403, 427, 503, 507, 507, 549, 550, 551, 560, 560, 565, 625, 626, 628]}}, "density_of_states": {"bin_width_cm-1": 40, "percent_of_modes": [5, 13, 10, 9, 10, 9, 9, 5, 6, 1, 1, 0, 6, 6, 4, 6, 0], "percent_imaginary": 0.2}, "mean_frequency_cm-1": null, "zero_point_energy_meV_per_atom": null, "vibrational_entropy_J_per_K_mol_atoms": null, "isochoric_heat_capacity_J_per_K_mol_atoms": null}, "ground_state": {"method": "r²SCAN+U", "program": "our DFT code", "energy_above_hull_meV_per_atom": 0, "magnetic_order": "antiferromagnetic"}, "notes_on_the_results": {"notes": ["There are imaginary modes at 2 of the 6 wavevectors that were calculated. The lowest calculated mode is 22i cm⁻¹ at L. It has 83% of its kinetic energy on F and 17% on Cs. F moves furthest. So the crystal would probably distort at 0 K, unless zero-point motion prevents it. Heat can make such a structure stable, which harmonic phonons can't show.", "The sums over the modes don't count as values, since they need every mode to be real. With every imaginary mode, which is 0.2% of all, taken as a real one of the same size, the sums over the zone give a mean frequency of 260 cm⁻¹, a zero-point energy of 48.4 meV per atom, and at 298 K an entropy of 29.3 and a heat capacity of 21.1 J/(K·mol of atoms). The lowest gap in the spectrum runs from 427 to 501 cm⁻¹.", "The forces are those of its calculated antiferromagnetic order at 0 K.", "The remaining notes are on the crystal's structure and ground state.", "In its magnetic order, a distortion shifts atoms by up to 0.01 Å, which is averaged out in the structure that is given."]}, "run_times": {"this_property": ["Our DFT code, r²SCAN+U single point, 153 runs (spin-polarised): from 30 s (36 atoms, 48 k-points) to 86 s (72 atoms, 24 k-points) on 16 vCPUs (AMD EPYC), summing to 2.5 h.", "Our DFT code, PBEsol+U single point (36 atoms, 16 k-points, spin-polarised): 29 s on 4 vCPUs (AMD EPYC).", "Our DFT code, PBEsol+U single point (36 atoms, 72 k-points, spin-polarised): 28 s on 16 vCPUs (AMD EPYC).", "Our DFT code, PBEsol+U relaxation (36 atoms, 16 k-points, spin-polarised, 5 steps): 22 s on 16 vCPUs (AMD EPYC).", "Our DFT code, PBEsol+U single point with band energies, 2 runs (36 atoms, 72 k-points, spin-polarised): 51 s (bands at 36 k-points) and 53 s (bands at 29 k-points) on 16 vCPUs (AMD EPYC).", "Our DFT code, PBEsol+U DFPT permittivity and Born charges with their ground state (36 atoms, 36 k-points, further k-points of its own for the field's response, spin-polarised): 98 s on 16 vCPUs (AMD EPYC).", "phonopy, phonon spectrum and thermal properties from given force constants (18 atoms): 4 s on 4 vCPUs (AMD EPYC).", "phonopy, phonon density of states from given force constants (18 atoms): 2 s on 4 vCPUs (AMD EPYC).", "phonopy, phonon dispersion from given force constants (18 atoms): 1 s on 4 vCPUs (AMD EPYC).", "Together these used 41 vCPU-hours."]}}